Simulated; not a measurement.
{"formula": "HgCd4Te5", "space_group": "R3m", "property": "quasiparticle band gap", "method": {"name": "G₀W₀ from r²SCAN, without phonons or spin–orbit coupling, but for the values that name the coupling", "program": "dft", "known_error": "In our tests on 16 semiconductors with heavy atoms, none an oxide, G₀W₀ from r²SCAN missed the measured band gap by 0.2 eV on average without spin–orbit coupling, and by 0.13 with it."}, "notes": ["For the gap with spin–orbit coupling, each band edge is moved as the coupling moves it in r²SCAN.", "The DFT code gives the quasiparticle levels, and our own scripts extrapolate them in plane waves and k-points and interpolate them onto a denser mesh of k-points.", "The remaining notes are on the crystal's structure and ground state.", "The ground state's two gaps alone don't show whether spin–orbit coupling has inverted the bands."], "values": {"band_gap_eV": 1.11, "gap_type": "direct", "valence_top_at": "Γ", "conduction_bottom_at": "Γ", "least_direct_gap_eV": 1.11, "numerical_error_eV": 0.07, "quasiparticle_weight_at_valence_top": 0.74, "quasiparticle_weight_at_conduction_bottom": 0.77, "gap_between_the_same_states_in_r²SCAN_eV": 0.65, "gap_between_the_same_states_with_bare_exchange_eV": 5.5, "band_gap_with_spin_orbit_eV": 0.86, "least_direct_gap_with_spin_orbit_eV": 0.86}, "measured": ["Measured on Cd4HgTe5 (alloy, F-43m): band gap 1.05 eV (300 K, optical transmission)."], "structure": {"cell": {"a": 4.61, "c": 56.435}, "sites": [["Hg", "3a", 0, 0, 0], ["Cd", "3a", 0, 0, 0.2], ["Cd", "3a", 0, 0, 0.3999], ["Cd", "3a", 0, 0, 0.5999], ["Cd", "3a", 0, 0, 0.8], ["Te", "3a", 0, 0, 0.0501], ["Te", "3a", 0, 0, 0.25], ["Te", "3a", 0, 0, 0.45], ["Te", "3a", 0, 0, 0.6499], ["Te", "3a", 0, 0, 0.85]], "relaxed_in": "r²SCAN+rVV10", "starting_structure": "a calculated one from the Alexandria database"}, "ground_state": {"method": "r²SCAN+rVV10", "program": "dft", "energy_above_hull_meV_per_atom": 2, "band_gap_eV": 0.62, "band_gap_with_spin_orbit_eV": 0.37, "magnetic_order": "none"}, "notes_on_the_results": {"notes": ["G₀W₀ starts from r²SCAN without rVV10, whose gap on this structure is 0.65 eV.", "On 49 k-points, with the screening and the empty bands cut off at 100 eV, G₀W₀'s gap is an unconverged 1.02 eV. Extrapolating the mesh, from 25 and 49 points, changes that by +0.05 eV. Extrapolating the basis, by runs with harder PAW files and cutoffs of up to 260 eV on a coarser mesh, and by a remainder that is fitted to higher cutoffs in small cells, changes it by +0.05 eV. The numerical error is about ±0.07 eV, mostly from the basis.", "With the coupling, r²SCAN's least direct gap is 0.40 eV. Its bands are taken not to be inverted, since the states on the gap's two sides don't exchange their weights on the elements."]}, "run_times": {"this_property": ["G₀W₀@r²SCAN quasiparticle energies with their ground state, 2 runs (10 atoms): 29 s (4 k-points, 1,757 bands, 165 eV screening cutoff) and 42 s (25 k-points, 876 bands, 100 eV screening cutoff) on 16 vCPUs.", "G₀W₀@r²SCAN quasiparticle energies with their ground state, 2 runs (10 atoms): 1.9 min (49 k-points, 876 bands, 100 eV screening cutoff) and 2.7 min (4 k-points, 3,386 bands, 260 eV screening cutoff) on 60 vCPUs (Intel Xeon).", "G₀W₀@r²SCAN quasiparticle energies with their ground state, 2 runs (10 atoms, 4 k-points): 23 s (876 bands, 100 eV screening cutoff) and 36 s (936 bands, 105 eV screening cutoff) on 4 vCPUs (AMD EPYC).", "r²SCAN+rVV10 single point with band energies (10 atoms, 100 k-points, bands at 11 k-points): 15 s on 4 vCPUs (Intel Xeon 6975P-C).", "r²SCAN single point, 2 runs (10 atoms): 9 s (25 k-points) and 20 s (128 k-points) on 4 vCPUs (AMD EPYC).", "r²SCAN single point with band energies (10 atoms, 100 k-points, bands at 58 k-points): 12 s on 16 vCPUs (AMD EPYC).", "r²SCAN single point with band energies, 2 runs (10 atoms, bands at 7 k-points): 15 s (100 k-points) and 17 s (49 k-points) on 4 vCPUs (AMD EPYC).", "r²SCAN+SOC single point with band energies (10 atoms, 49 k-points, with a search for the band edges over many further k-points): 2.9 min on 4 vCPUs (Intel Xeon Platinum 8259CL).", "r²SCAN+SOC single point with band energies (10 atoms, 49 k-points, bands at 7 k-points): 18 s on 16 vCPUs (AMD EPYC).", "Together these used 5.4 vCPU-hours."]}}